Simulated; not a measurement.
{"formula": "MnRuRhAl", "space_group": "F-43m", "property": "magnetocrystalline anisotropy and orbital moments", "method": {"name": "r²SCAN with spin–orbit coupling, in the projected form, by second variation, summed by tetrahedra", "program": "dft", "known_error": "On 20 ferromagnetic metals in our tests, given their measured structures and orders, it had the measured easy direction for 16 and the anisotropy constant within a factor of two for 10, but another order can reverse its sign. r²SCAN has no unique form for spins that can tilt. On 60 random magnets with small cells, in the DFT code but with smearing, older PAW data and coarser k-meshes, the spin–orbit part in its multicollinear form, which we trust less, differed from the projected form's by a median of 21%, and had the other sign for 6. In the projected form, second variation came within 10% of self-consistent runs for 56 of the 58 of those that had both."}, "notes": ["In the calculated order, spins are opposed in half of the Mn–Mn pairs at 4.23 Å and in all at 5.98 Å. The real crystal's pattern can be another.", "The anisotropy is for 0 K, and includes the dipolar energy. We haven't tested the orbital moments against measurements.", "The remaining notes are on the crystal's structure and ground state.", "r²SCAN can give a metal moments that are too large, or that the real one lacks, and can choose the wrong order."], "caution": "The crystal's structure or ground state is in some doubt; see the notes after the results.", "values": {"anisotropy_constant_MJ_per_m3": 1.9, "anisotropy_energy_meV_per_magnetic_atom": 0.63, "easy_axis": "[1 −1 1]", "direction_is_clear_of_the_k_point_error": true, "orbital_moments_μB": {"spins along [1 −1 1]": {"Mn": 0.026, "Ru": -0.025, "Rh": 0.001}, "spins along [110]": {"Mn": 0.027, "Ru": -0.008, "Rh": 0.004}}}, "structure": {"cell": {"a": 5.982}, "sites": [["Mn", "4a", 0, 0, 0], ["Ru", "4c", 0.25, 0.25, 0.25], ["Rh", "4d", 0.75, 0.75, 0.75], ["Al", "4b", 0.5, 0.5, 0.5]], "relaxed_in": "r²SCAN", "starting_structure": "a calculated one from the Alexandria database"}, "ground_state": {"method": "r²SCAN", "program": "dft", "energy_above_hull_meV_per_atom": 8, "magnetic_order": "antiferromagnetic"}, "notes_on_the_results": {"notes": ["Spin–orbit coupling is added to the collinear state by second variation. In r²SCAN the spin moments within atomic spheres are Mn ±3.53, Ru ±0.03, Rh ±0.19 μB.", "The easy axis is [1 −1 1]. Spins at right angles to it, along [110], cost 0.63 meV per magnetic atom more, so K = 1.90 MJ/m³, to within about 0.03 from the k-points and how they are summed. The order has less symmetry than the crystal, and this is for the domain whose spins are reversed by the shortest step along [101] and kept by that along [011].", "In meV per magnetic atom, the energy along [110] less that along [1 −1 1] is made of +0.70 from spin–orbit coupling in second variation with smearing, +0.02 from removing the smearing and −0.08 from the dipolar fields between the atoms (without a sample's shape). Half the change in each element's spin–orbit energy is Mn +0.03, Ru +0.35, Rh +0.30, Al +0.00. That splits what two elements cause together equally between them, and would add up to the first part if second order were exact.", "Orbital moments are means over a site's atoms, projected on orthogonalised (Löwdin) atomic orbitals, in second variation, and positive where parallel to the atom's spin.", "The dipolar part is summed over the spin density of the run without spin–orbit coupling. It leaves out each atom's field on itself, taking an atom to be all the points that lie nearest to it.", "In its projected form, r²SCAN sees the spin density only along the direction that is being tested, so a tilt of the spins away from that direction has no exchange field.", "The finest k-mesh has 3,136 points. The directions' energies are summed on it by tetrahedra, which have no smearing but converge more slowly with the k-mesh. The density, the spin and orbital moments and the elements' shares have a Gaussian smearing of 0.1 eV. The PAW data and the cutoff, of 528 eV, are the defaults of the DFT code.", "The remaining notes are on the crystal's structure and ground state.", "In its magnetic order, a distortion shifts atoms by up to 0.01 Å, which is averaged out in the structure that is given."]}, "run_times": {"this_property": ["r²SCAN single point (8 atoms, 392 k-points, spin-polarised): 14 s on 4 vCPUs (Intel Xeon).", "NumPy and SciPy, dipolar sum over the spin density: 2 s on 4 vCPUs (Intel Xeon).", "r²SCAN single point with force-theorem magnetic anisotropy, continued from the converged state, 2 runs (8 atoms, 392 k-points, spin-polarised): 46 s and 3.5 min (3,136-point k-mesh for the non-self-consistent bands) on 4 vCPUs (Intel Xeon).", "Together these used 18 vCPU-minutes."]}}